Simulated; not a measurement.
{"formula": "Pb2ZrTiO6", "space_group": "R3m", "property": "a dopant's or impurity's charge states, levels and formation energy", "of": {"defect": "Be on Zr's site"}, "series": ["Guests on Zr's site in Pb2ZrTiO6 (R3m)", "Be on Zr's site in different crystals"], "results": {"r²SCAN": {"method": {"name": "r²SCAN supercell at one k-point, searched from several starting structures in PBEsol, corrected for its size, and set against HSE06's band edges, with the energies of the states that are stable or nearly so from a larger supercell of 130 atoms", "program": "VASP 6.6.1 for the supercells and the alignment of the band edges, and our DFT code for the host's permittivities, gap in HSE06 and competing phases, with our own scripts for the search, the relaxations and the size correction", "known_error": "As it's run here, against 16 measured levels of s and p elements on a site (12 in Si or Ge), this method was 0.09 eV off on average, or 7% of the gap (34% at worst), where guessing mid-gap is 31% off. That passed our mark. It gave no value for 2 more. The tests of the method as it's run here weren't blind: the calculation, and our rules for which values count, were refined after results on those cases had been seen, though nothing was fitted to them. Formation energies were checked only for 8 interstitial 3d metals in Si, and were 0.43 eV (16%) from measured ones on average, and mostly too low.", "formation_energies": "They are VASP's, all lowered by 0.05 eV, which is our DFT code's difference from it on single points at a charge of −2, each with its own elements. That is because VASP's PAW files here are lighter."}, "values": {"host_band_gap_in_HSE06_eV": 3.88, "stable_charges": [0, -2], "further_charges_may_be_stable": true, "transition_levels": [{"charges": "0/-2", "above_valence_band_eV": null, "below_conduction_band_eV": null}], "formation_energy_with_fermi_level_at_valence_band_top_eV": {"0": null, "-2": 3.56}, "formation_energy_with_fermi_level_in_mid_gap_eV": -0.31, "growth_for_these_energies": {"favours_the_defect": "most", "chemical_potentials_from_elements_at_0_K_eV": {"Be": -4.85, "Zr": -9.04}, "in_equilibrium_with": ["the phases into which the crystal would decompose, in its place", "O₂ gas at 1000 K and 1 bar", "solid BeO from the Materials Project", "solid ZrO₂ from the Materials Project"]}}, "bader_charges": {"method": "Bader's partition of r²SCAN's density in our DFT code, on VASP's structures and spins, in units of e. They are usually much smaller than formal charges.", "by_the_cell's_charge": {"0": {"guest": 1.75, "atom_that_it_replaces": 2.64, "nearest_neighbours": [{"element": "O", "count": 3, "mean_charge": -1.45, "in_the_perfect_crystal": -1.31}]}, "−2": {"guest": 1.75, "atom_that_it_replaces": 2.64, "nearest_neighbours": [{"element": "O", "count": 3, "mean_charge": -1.47, "in_the_perfect_crystal": -1.31}]}}}, "second_code": {"method": "Our DFT code repeated the stable states in r²SCAN as single points on VASP's structures and spins, with its own PAW files and its own energies of the elements. It then searched each for a lower electronic state, with the spin free and the atoms held. The structures, the band edges, any change in a larger supercell and any hydrogen-like estimate are taken from the first calculation, so those aren't checked.", "formation_energy_from_the_elements_in_mid_gap": {"VASP_eV": 3.93, "dft_eV": 3.88, "difference_as_percent": -1.3}, "search_by_charge": {"0": "It found no state more than 0.05 eV lower.", "−2": "It found no state more than 0.05 eV lower."}}}, "HSE06": {"method": {"name": "HSE06 supercell at one k-point, with the atoms relaxed from where r²SCAN left them after a search in PBEsol, and corrected for its size, with r²SCAN's changes of energy in a larger supercell of 130 atoms", "program": "Our DFT code, after the semilocal runs in VASP 6.6.1, with our own scripts for the search, the relaxations and the size correction", "known_error": "As it's run here, against 18 measured levels of s and p elements on a site (13 in Si or Ge), this method was 0.08 eV off on average, or 9% of the gap (36% at worst), and mostly too high, where guessing mid-gap is 32% off. That passed our mark. The tests of the method as it's run here weren't blind: the calculation, and our rules for which values count, were refined after results on those cases had been seen, though nothing was fitted to them."}, "values": {"host_band_gap_eV": 3.92, "stable_charges": [0, -2], "further_charges_may_be_stable": true, "transition_levels": [{"charges": "0/-2", "above_valence_band_eV": 0.53, "below_conduction_band_eV": 3.38}]}}, "DD-RSH-CAM": {"method": {"name": "DD-RSH-CAM supercell at one k-point, with the atoms relaxed from where r²SCAN left them after a search in PBEsol, and corrected for its size, with r²SCAN's changes of energy in a larger supercell of 130 atoms", "program": "Our DFT code, after the semilocal runs in VASP 6.6.1, with our own scripts for the search, the relaxations and the size correction", "known_error": "As it's run here, against 16 measured levels of s and p elements on a site (13 in Si or Ge), this method was 0.10 eV off on average, or 10% of the gap (42% at worst), and mostly too high, where guessing mid-gap is 31% off. That passed our mark. It gave no value for 2 more. The tests of the method as it's run here weren't blind: the calculation, and our rules for which values count, were refined after results on those cases had been seen, though nothing was fitted to them."}, "values": {"host_band_gap_eV": 4.42, "stable_charges": [0, -2], "further_charges_may_be_stable": true, "transition_levels": [{"charges": "0/-2", "above_valence_band_eV": 0.84, "below_conduction_band_eV": 3.58}]}}}, "formation_energy_from_the_elements_in_mid_gap": {"about": "The guest comes from its element at 0 K, and any atom that it replaces returns to its own, so no compound limits their chemical potentials. The Fermi level is in the middle of HSE06's gap, and each method has its own lowest charge there. The elements have r²SCAN's structures and magnetic orders in each method, but for weak moments and moves worth under 0.05 eV, and any change that r²SCAN found in a larger supercell is added in each. Unless it's noted otherwise, the r²SCAN and rev-vdW-DF2 values are VASP's, shifted by our DFT code's difference from it on single points in r²SCAN. The HSE06 value comes from the same code and supercells as its levels, with no dispersion forces. The rev-vdW-DF2 value comes from single points in VASP on r²SCAN's structures and spins, at each charge within 0.5 eV of the lowest in r²SCAN. HSE06's and rev-vdW-DF2's formation energies haven't been checked against measurements. HSE06's value rests on elemental Zr, and a hybrid is poorly suited to a metal with partly filled d bands.", "r²SCAN": {"program": "VASP, shifted towards our DFT code", "charge": -2, "energy_eV": 3.88}, "HSE06": {"program": "our DFT code", "charge": -2, "energy_eV": 3.84, "by_charge_with_fermi_level_at_valence_band_top_eV": {"0": 6.69, "−2": 7.76}}, "rev-vdW-DF2": {"program": "VASP, shifted towards our DFT code", "charge": -2, "energy_eV": 3.52}, "agreement": {"on_the_sign": "they agree", "spread_eV": 0.36, "spread_as_percent_of_the_mean_size": 10}}, "explaining_quantities": {"about": "These are for the first supercell, and the charges that came out stable, except those whose energy is only an estimate. Each functional relaxes from the last one's structure, and stops once it's predicted to gain under 8 meV more (16 in r²SCAN, after its first step), so distances may be a few hundredths of an Å off its own minimum, or still the last one's. One k-point can split bonds that should be equal, by as much as 6% for a soft centre in a narrow gap, and so a splitting of that size doesn't show a real distortion. A guest's move off its site may be false too. Orbitals are Kohn–Sham ones at the supercell's one k-point, which misses the band edges, and count from that functional's own valence-band top with no correction for the cell's charge, so they aren't transition levels. The nearest atoms needn't all be bonded.", "host_band_edges_on_r²SCAN's_structure_with_the_mean_potentials_aligned": {"r²SCAN": {"valence_band_top_eV": 0.0, "conduction_band_bottom_eV": 2.99}, "HSE06": {"valence_band_top_eV": -0.43, "conduction_band_bottom_eV": 3.45}}, "host_static_permittivity_in_r²SCAN_principal_values": [30.0, 177.4, 177.4], "r²SCAN": {"moments_and_shares": "within VASP's atomic spheres", "nearest_atoms_of_the_replaced_atom_Å": {"O": [2.02, 2.02, 2.02, 2.19, 2.19, 2.2]}, "by_charge": {"0": {"is_settled": false, "nearest_atoms_Å": {"O": [1.56, 1.56, 2.97], "Pb": [2.91, 3.01]}, "guest_off_its_site_Å": 1.04, "largest_move_of_a_host_atom_Å": 0.87, "the_cell's_moment_μB": 0, "highest_filled_orbital": {"eV": -0.15, "percent_on_the_guest": 0}, "lowest_empty_orbital": {"eV": 0.98, "percent_on_the_guest": 0}}, "-2": {"nearest_atoms_Å": {"O": [1.55, 1.57, 1.57, 2.99, 3.0], "Pb": [2.97]}, "guest_off_its_site_Å": 0.94, "largest_move_of_a_host_atom_Å": 0.51, "the_cell's_moment_μB": 0, "highest_filled_orbital": {"eV": -0.09, "percent_on_the_guest": 0}, "lowest_empty_orbital": {"eV": 3.22, "percent_on_the_guest": 0}}}}, "HSE06": {"moments_and_shares": "Hirshfeld's and Voronoi's, in our DFT code", "nearest_atoms_of_the_replaced_atom_Å": {"O": [2.0, 2.01, 2.01, 2.21, 2.21, 2.22]}, "by_charge": {"0": {"nearest_atoms_Å": {"O": [1.56, 1.56, 3.01], "Pb": [2.91, 3.0]}, "guest_off_its_site_Å": 1.06, "largest_move_of_a_host_atom_Å": 0.88, "the_cell's_moment_μB": 0, "highest_filled_orbital": {"eV": -0.16, "percent_on_the_guest": 0}, "lowest_empty_orbital": {"eV": 2.03, "percent_on_the_guest": 0}}, "-2": {"nearest_atoms_Å": {"O": [1.55, 1.57, 1.57, 3.04, 3.05], "Pb": [2.98]}, "guest_off_its_site_Å": 0.94, "largest_move_of_a_host_atom_Å": 0.52, "the_cell's_moment_μB": 0, "highest_filled_orbital": {"eV": -0.11, "percent_on_the_guest": 0}, "lowest_empty_orbital": {"eV": 4.22, "percent_on_the_guest": 0}}}}, "DD-RSH-CAM": {"moments_and_shares": "Hirshfeld's and Voronoi's, in our DFT code", "nearest_atoms_of_the_replaced_atom_Å": {"O": [2.0, 2.0, 2.01, 2.22, 2.22, 2.23]}, "by_charge": {"0": {"nearest_atoms_Å": {"O": [1.55, 1.56, 3.06], "Pb": [2.9, 2.99]}, "guest_off_its_site_Å": 1.09, "largest_move_of_a_host_atom_Å": 0.89, "the_cell's_moment_μB": 0, "highest_filled_orbital": {"eV": -0.16, "percent_on_the_guest": 0}, "lowest_empty_orbital": {"eV": 2.63, "percent_on_the_guest": 0}}, "-2": {"nearest_atoms_Å": {"O": [1.55, 1.56, 1.57, 3.08], "Pb": [2.97, 3.05]}, "guest_off_its_site_Å": 0.97, "largest_move_of_a_host_atom_Å": 0.53, "the_cell's_moment_μB": 0, "highest_filled_orbital": {"eV": -0.09, "percent_on_the_guest": 0}, "lowest_empty_orbital": {"eV": 4.87, "percent_on_the_guest": 0}}}}}, "structure": {"host": {"relaxed_in": "r²SCAN", "relaxed_by": "our DFT code", "cell": {"a": 5.734, "c": 14.243}, "sites": [["Pb", "3a", 0, 0, 0], ["Pb", "3a", 0, 0, 0.4975], ["Zr", "3a", 0, 0, 0.7297], ["Ti", "3a", 0, 0, 0.2297], ["O", "9b", 0.1667, 0.8333, 0.2936], ["O", "9b", 0.1768, 0.8232, 0.7988]], "starting_structure": "a calculated one from the Materials Project"}, "defect_in_r²SCAN": {"supercell_vectors_Å": [[5.734, -6.621, -4.748], [-2.867, 8.276, -4.748], [5.734, 6.621, 4.748]], "the_16_nearest_atoms_from_the_guest_by_charge_Å": {"0, not settled": [["O", -0.04, 1.54, 0.06], ["O", -1.32, -0.81, 0.22], ["O", 1.34, -0.81, 0.06], ["Pb", -0.14, 0.03, 2.9], ["O", 1.33, 0.78, -2.54], ["Pb", 2.56, 1.55, 0.32], ["Pb", -2.36, -1.26, -1.58], ["O", -0.47, -1.84, -2.47], ["O", -1.81, 0.65, -2.45], ["Pb", -0.08, -3.15, 0.39], ["Pb", -0.11, 2.8, -1.86], ["Pb", -2.93, 1.71, 0.43], ["Pb", 2.5, -1.48, -1.86], ["Ti", 2.71, -1.7, 1.39], ["Ti", -0.15, 3.28, 1.37], ["O", 1.29, 2.43, 2.29]], "-2": [["O", -0.01, 1.55, 0.13], ["O", 1.35, -0.8, 0.13], ["O", -1.35, -0.79, 0.15], ["Pb", 0.0, 0.07, 2.97], ["O", 1.53, 0.88, -2.41], ["O", 0.0, -1.74, -2.43], ["O", -1.52, 0.86, -2.44], ["Pb", 0.02, -3.03, 0.47], ["Pb", 2.7, 1.55, 0.46], ["Pb", -2.68, 1.6, 0.49], ["Pb", -2.43, -1.35, -1.84], ["Pb", 0.0, 2.83, -1.8], ["Pb", 2.47, -1.44, -1.82], ["Ti", -2.87, -1.65, 1.48], ["Ti", 2.88, -1.66, 1.46], ["Ti", -0.01, 3.37, 1.46]]}}}, "notes": {"on all the methods": ["Charges from 0 to −2 were calculated, in a supercell of 60 atoms whose images lie 10.0 Å apart. There, at one mean-value k-point, away from Γ, VASP relaxed 62 defect structures with PBEsol, and then, with r²SCAN, the best at each charge that the defect held. A relaxation stops, often at its first step in the second functional, once it is predicted to gain under 4 meV more in the first or 8 meV in the second (16 after its first step), and that gain is counted. One that runs out of steps may have up to 50 meV left. The size correction (after Kumagai and Oba) uses a static permittivity of 30 to 177 by axis. Of the structures in PBEsol, 36 began from random distortions, at charges of 0, −1 and −2, and five of these came to no usable end. Where PBEsol left other forms near the best there, the lowest few were relaxed in r²SCAN too. Last, at 0, twelve in PBEsol began with two of the host's O atoms joined. That stage found no clearly lower state that is counted. Since the first supercell's size can decide between close structures, one more of them, at a charge of −2, was relaxed in r²SCAN in a larger one too. No clearly lower state came of that.", "At a charge of 0 and −2 at least one starting structure didn't settle, or moved atoms too far out for this cell, and is left out. No run was made at a positive charge, since the search stops where PBEsol shows no level of the defect's own for more holes, so such a state isn't ruled out.", "This Be has no valence electron left to give once the defect's charge is −2, so at 0 the further holes are on the host's atoms.", "Only the nearest neighbours are listed, so longer bonds may be left out.", "Every value leaves out spin–orbit coupling, which in r²SCAN narrows the host's gap by 0.03 eV (1%).", "The host was relaxed with its symmetry kept. On a coarser k-mesh that both codes took, VASP's gap with the supercell's PAW files differs from our DFT code's in HSE06 by −0.056 eV (−1.4%), and in DD-RSH-CAM by +0.013 eV (+0.3%). The conduction-band bottom is set by our DFT code's gap, so depths below it from VASP's cells would change by as much against VASP's own.", "DD-RSH-CAM's share of exact exchange comes from the electronic permittivity in r²SCAN, and wasn't made self-consistent. Fitted to the screening in the random-phase approximation on r²SCAN's bands, its inverse range is 1.40 Å⁻¹.", "The search can still miss a lower structure. In 91 settled defects of a random sample, twelve further random starting structures at each charge that they held lowered the least energy at some Fermi level by over 0.1 eV in 11, in r²SCAN's first supercell. The median of those falls was 0.4 eV (17% of the gap), and the largest 1.9 eV. Counting unstable charges too, 27 of 424 states fell by over 0.1 eV. This record's values include no such further random structures.", "To scale any error here, 0.1 eV is 2.6% of this crystal's gap in HSE06. The tests and other runs of ours that the methods' notes cite mostly used earlier builds of the programs."], "on r²SCAN": ["Aligned by the mean electrostatic potential, HSE06's valence-band top lies 0.43 eV below r²SCAN's, and its conduction-band bottom 0.46 eV above r²SCAN's, whose gap is 2.99 eV with the supercell's settings. Unless it is said below, a deep level stays put while those edges move, so its depth changes by that edge's shift.", "With r²SCAN, VASP also relaxed the states that are stable or nearly so in a larger supercell, of 130 atoms whose images lie 12.8 Å apart, and corrected them likewise. That changed their energies by −0.07 eV at 0, −0.15 eV at −1, −0.19 eV at −1 with the hole trapped and −0.26 eV at −2. The results include those changes, while the structures and the relaxation that follows a capture are the first cell's. Any other charge takes the change of the nearest one that was repeated without a trapped carrier. Counting from the valence-band top, the first cell alone gave (0/−2) at 0.60 eV. Not all of that is settled. A still larger cell might move the formation energy by up to as much again, either way.", "It isn't clear whether one of its orbitals shifts with a band edge from r²SCAN to HSE06, which leaves its donor level and its acceptor level unsettled.", "At a charge of −2, it has 3 O at 1.57 Å, where Zr had 6 O at 2.01 to 2.21 Å (of which 3 O are now 2.99 Å away), and lies 0.9 Å off the site. At a charge of 0, it has 3 O at 1.56 Å, where Zr had 6 O at 2.01 to 2.21 Å (of which 3 O are now 2.97 to 3.11 Å away), and lies 1.0 Å off the site, and one Pb atom has moved 0.9 Å towards the defect's site.", "These energies put the crystal 31 meV per atom above its competing phases of other formulas, so it is taken as level with them, which narrows the chemical potentials' range or fixes them.", "The following capture's numbers are only for information, and aren't settled, since one of its two states is never stable. At a charge of −1 the defect can capture an electron from the conduction-band bottom, which frees 3.51 eV. The atoms then move, by 4.3 amu^½ Å in mass-weighted distance, and give 0.79 eV to phonons, so the emission peaks at 2.71 eV. Of that relaxation, 0.27 eV is the correction for the cell's size, mostly for the ions' polarisation beyond it. The motion and its forces are only those within the cell. By the forces that set off that motion, the phonons' mean energy is 50 meV, and so the Huang–Rhys factor is 16. That makes the band 0.47 eV wide at half its height in the cold, and 0.54 eV at 300 K. The two states' parabolas cross 2.3 eV up, which is the classical barrier to capture without light. Any error in HSE06's gap passes into these energies. This capture is at the level (−1/−2), 0.37 eV above the valence-band top and 3.51 eV below the conduction-band bottom. That isn't among the levels above, since the state at a charge of −1 misses being stable by 0.12 eV where it comes nearest. In that state the hole traps itself. 28% of its orbital is on one Pb, with 44% in all on four O nearby. The Pb's 3 bonds to O, of 2.33 to 2.53 Å, shorten by between 0.11 and 0.17 Å. The Pb moves 0.21 Å relative to those neighbours.", "These numbers aren't settled, and are only for information. With the Fermi level at the valence-band top, the formation energy came out at 2.57 eV at a charge of 0. Counted from the valence-band top, the runs put the level (0/−2) at 0.50 eV.", "With the Fermi level at the valence-band top, the formation energy is 3.19 eV at a charge of −1. By these runs that charge is never stable.", "O₂ is taken as no richer than at 1000 K and 1 bar, and all else is at 0 K. With the Fermi level less than 2.10 eV below the conduction-band bottom its energy is below zero, so it would form until it had pushed the Fermi level back.", "In such a compound of Pb and Ti, HSE06's gap may be too wide as well as too narrow, and the levels' depths err with it. The edges' error also passes into the formation energies of charged states, and of those with a shallow or localised carrier.", "The chemical potentials rest on energies at 0 K in r²SCAN, by our DFT code, of the elements, the host and any competing phases, each relaxed within its symmetry and searched for lower magnetic states in small cells. Those phases were picked from lists of known and predicted crystals by earlier calculations and learned potentials' estimates, so one may have been missed. Unmeasured cells that seem to be only the host with a little of the guest weren't counted.", "Between the charges 0 and −2 this Be's Bader charge changes by only 0.01 e, so the carriers that make that difference probably lie mostly on the host's atoms."], "on HSE06": ["Our DFT code then relaxed the perfect cell and four of the defect's structures in HSE06, on the same lattice. The perfect cell's atoms moved by up to 0.04 Å, which gained 0.07 eV, and the defect's structures were given the same moves beforehand. The valence-band top and the gap of 3.92 eV are HSE06's by our DFT code for the crystal's own cell, whose atoms were relaxed likewise, but on a k-mesh and with its symmetry kept. That widened the gap by 0.04 eV.", "At each structure's end our DFT code searched for a lower electronic state, with the net spin free. The atoms were held in that search, so it can miss a state that is lower only once they have moved. For the states that count it found none more than 0.03 eV lower.", "With r²SCAN, VASP also relaxed the states that are stable or nearly so in a larger supercell, of 130 atoms whose images lie 12.8 Å apart, and corrected them likewise. That changed their energies by −0.07 eV at 0, −0.19 eV at −1 and −0.26 eV at −2. HSE06 wasn't run in that cell, and its energies at those charges are given the same changes. Any other charge takes the change of the nearest one that was repeated without a trapped carrier. Where its own hole is spread and not trapped, that state takes the change of the one without it.", "As the Fermi level rises through the gap, the defect's charge goes from 0 to −2. (0/−2) lies 0.53 eV above the valence-band top and 3.38 eV below the conduction-band bottom. It takes more than one electron at once (negative U), and there the charge −1 lies 0.24 eV higher. No positive state was found to be stable in the gap.", "Counting from the valence-band top, the study from r²SCAN's energies, in HSE06's gap of 3.88 eV on r²SCAN's structure, has (0/−2) at 0.50 eV. Not all of that study's levels are settled.", "At a charge of −2, it has 3 O at 1.56 Å, where Zr had 6 O at 2.00 to 2.23 Å (of which 3 O are now 3.05 Å away), and lies 0.9 Å off the site. At a charge of 0, it has 3 O at 1.55 Å, where Zr had 6 O at 2.00 to 2.23 Å (of which 3 O are now 3.01 to 3.19 Å away), and lies 1.1 Å off the site, and one Pb atom has moved 0.9 Å towards the defect's site.", "The defect's own relaxation in HSE06 gained 0.09 eV at 0, 0.09 eV at −1 and 0.03 eV at −2.", "The following capture's numbers are only for information, and aren't settled, since one of its two states isn't counted as stable. At a charge of 0 the defect can capture an electron from the conduction-band bottom, which frees 3.14 eV. The atoms then move, by 5.3 amu^½ Å in mass-weighted distance, and give 1.27 eV to phonons, so the emission peaks at 1.87 eV. Of that relaxation, 0.27 eV is the correction for the cell's size, mostly for the ions' polarisation beyond it. The motion and its forces are only those within the cell. By the forces that set off that motion, the phonons' mean energy is 57 meV, and so the Huang–Rhys factor is 23. That makes the band 0.63 eV wide at half its height in the cold, and 0.71 eV at 300 K. The two states' parabolas cross 0.68 eV up, which is the classical barrier to capture without light. Any error in HSE06's gap passes into these energies. This capture is at the level (0/−1), 0.78 eV above the valence-band top and 3.14 eV below the conduction-band bottom. That isn't among the levels above, since the state at a charge of −1 misses being stable by 0.24 eV where it comes nearest.", "In such a compound of Pb and Ti, HSE06's gap may be too wide as well as too narrow, and the levels' depths err with it."], "on DD-RSH-CAM": ["Our DFT code then relaxed the perfect cell and four of the defect's structures in DD-RSH-CAM, on the same lattice. The perfect cell's atoms moved by up to 0.06 Å, which gained 0.17 eV, and the defect's structures were given the same moves beforehand. The valence-band top and the gap of 4.42 eV are DD-RSH-CAM's by our DFT code for the crystal's own cell, whose atoms were relaxed likewise, but on a k-mesh and with its symmetry kept. That widened the gap by 0.05 eV. DD-RSH-CAM's share of exact exchange falls from 100% at short range to 16% at long range, which is the inverse of the crystal's electronic permittivity, and is half way between at 0.3 Å. Where a band edge is made of d levels whose shell isn't full, DD-RSH-CAM's gap can be far too wide: by 1 to 3 eV in the monoxides from MnO to NiO (Liu et al., 2020, J. Phys.: Condens. Matter 32, 015502). In our tests it is 0.7 eV too wide in TiO₂, whose shell is empty, and in LiCoO₂, whose cobalt has no moment, it is 6.5 eV where HSE06 gives 4.2.", "At each structure's end our DFT code searched for a lower electronic state, with the net spin free. The atoms were held in that search, so it can miss a state that is lower only once they have moved. For the states that count it found none more than 0.03 eV lower.", "With r²SCAN, VASP also relaxed the states that are stable or nearly so in a larger supercell, of 130 atoms whose images lie 12.8 Å apart, and corrected them likewise. That changed their energies by −0.07 eV at 0, −0.19 eV at −1 and −0.26 eV at −2. DD-RSH-CAM wasn't run in that cell, and its energies at those charges are given the same changes. Any other charge takes the change of the nearest one that was repeated without a trapped carrier. Where its own hole is spread and not trapped, that state takes the change of the one without it.", "As the Fermi level rises through the gap, the defect's charge goes from 0 to −2. (0/−2) lies 0.84 eV above the valence-band top and 3.58 eV below the conduction-band bottom. It takes more than one electron at once (negative U), and there the charge −1 lies 0.22 eV higher. No positive state was found to be stable in the gap.", "Counting from the valence-band top, the study from r²SCAN's energies, in HSE06's gap of 3.9 eV, has (0/−2) at 0.50 eV. That puts (0/−2) 3.38 eV below HSE06's conduction-band bottom. Not all of that study's levels are settled.", "At a charge of −2, it has 3 O at 1.56 Å, where Zr had 6 O at 1.99 to 2.24 Å (of which 3 O are now 3.09 Å away), and lies 1.0 Å off the site. At a charge of 0, it has 3 O at 1.55 Å, where Zr had 6 O at 1.99 to 2.24 Å (of which 3 O are now 3.06 to 3.24 Å away), and lies 1.1 Å off the site, and one Pb atom has moved 0.9 Å towards the defect's site.", "The defect's own relaxation in DD-RSH-CAM gained 0.18 eV at 0, 0.16 eV at −1 and 0.07 eV at −2.", "The following capture's numbers are only for information, and aren't settled, since one of its two states isn't counted as stable. At a charge of 0 the defect can capture an electron from the conduction-band bottom, which frees 3.35 eV. The atoms then move, by 5.1 amu^½ Å in mass-weighted distance, and give 1.38 eV to phonons, so the emission peaks at 1.97 eV. Of that relaxation, 0.27 eV is the correction for the cell's size, mostly for the ions' polarisation beyond it. The motion and its forces are only those within the cell. By the forces that set off that motion, the phonons' mean energy is 58 meV, and so the Huang–Rhys factor is 24. That makes the band 0.66 eV wide at half its height in the cold, and 0.74 eV at 300 K. The two states' parabolas cross 0.71 eV up, which is the classical barrier to capture without light. Any error in DD-RSH-CAM's gap passes into these energies. This capture is at the level (0/−1), 1.06 eV above the valence-band top and 3.35 eV below the conduction-band bottom. That isn't among the levels above, since the state at a charge of −1 misses being stable by 0.22 eV where it comes nearest."]}, "run_times": ["HSE06 single point, with a search for lower states, in our DFT code, 2 runs (60 atoms): 232 to 485 s each on 8 vCPUs (AMD EPYC, Intel Xeon).", "HSE06 relaxation, with a search for lower states, in our DFT code, 5 runs (60 atoms): 218 to 2,971 s each on 8 vCPUs (AMD EPYC, Intel Xeon).", "HSE06 band edges of the host in our DFT code (10 atoms): 26 s on 16 vCPUs (AMD EPYC).", "HSE06 relaxation of the host's own cell in our DFT code (10 atoms): 149 s on 8 vCPUs (Intel Xeon).", "HSE06 band edges of the host in our DFT code (10 atoms): 80 s on 8 vCPUs (Intel Xeon).", "DD-RSH-CAM single point, with a search for lower states, in our DFT code, 2 runs (60 atoms): 562 to 728 s each on 8 vCPUs (AMD EPYC, Intel Xeon).", "DD-RSH-CAM relaxation, with a search for lower states, in our DFT code, 5 runs (60 atoms): 348 to 3,410 s each on 8 vCPUs (AMD EPYC, Intel Xeon).", "DD-RSH-CAM band edges of the host in our DFT code (10 atoms): 46 s on 16 vCPUs (AMD EPYC).", "DD-RSH-CAM relaxation of the host's own cell in our DFT code (10 atoms): 126 s on 8 vCPUs (AMD EPYC).", "DD-RSH-CAM band edges of the host in our DFT code (10 atoms): 94 s on 8 vCPUs (AMD EPYC).", "HSE06 single point of a reference in our DFT code, 2 runs (2 atoms): 10 to 41 s each on 8 vCPUs (AMD EPYC).", "r²SCAN single point, with a search for lower states, in our DFT code, 3 runs (60 atoms): 41 to 108 s each on 8 vCPUs (AMD EPYC, Intel Xeon).", "r²SCAN single point of a reference in our DFT code, 2 runs (2 atoms): 3 to 8 s each on 8 vCPUs (AMD EPYC)."]}